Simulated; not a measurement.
{"formula": "Ti3Ga", "space_group": "P6_3/mmc", "property": "orbital make-up of the electronic states", "method": {"name": "r²SCAN, with Löwdin's projections of the states", "program": "our DFT code", "known_error": "In our tests on 61 crystals, our DFT code and VASP agreed within 0.05 eV on a centre and 1 point on a share nine times in ten, but another choice of orbitals often changes a share by 10 to 60% of itself, and typically moves a centre by 0.1 eV, or by 0.3 for an early metal's d and 0.7 for a metal's p."}, "notes": ["Our DFT code projects the states on free atoms' orbitals, made orthogonal by Löwdin's method, and our own script averages over energy, so counts and shares are approximate.", "A shell's centre is the mean energy of the middle 80% of its filled states, over all its element's atoms, and its marks are the means around their 10% and 90% points. Its count includes its share of the bonds, so a formally empty shell has one too.", "Energies are from the Fermi level, and states are counted down to −17 eV. A shell may have gaps between its marks, so its centre is a mean and needn't be a level. Weight in a distant band can pull a mark far out, and the centre too.", "Densities of states are of both spins, and are converged to about 5%, except beside narrow peaks and in dips. Those at the Fermi level are averaged over about 0.1 eV, so beside a steep edge they take in its tail.", "The rest of the states lies in shells that aren't named, such as most elements' outer s, or in no orbital, as between the atoms. Most metals' empty p shells aren't projected on, so their neighbours' counts and shares take in part of that weight."], "structure": {"cell": {"a": 5.684, "c": 4.62}, "sites": [["Ti", "6h", 0.8294, 0.6588, 0.25], ["Ga", "2c", "1/3", "2/3", 0.25]], "relaxed_in": "r²SCAN", "starting_structure": "a measured one from the Crystallography Open Database"}, "values": {"filled_shells": {"Ti 3d": {"electrons_per_atom": 2.9, "centre_eV": -1.16, "lower_mark_eV": -3.2, "upper_mark_eV": -0.2}, "Ga 4s": {"electrons_per_atom": 1.2, "centre_eV": -6.86, "lower_mark_eV": -8.0, "upper_mark_eV": -4.3}, "Ga 4p": {"electrons_per_atom": 2.7, "centre_eV": -2.47, "lower_mark_eV": -4.3, "upper_mark_eV": -1.0}}, "states_at_the_fermi_level_per_eV_per_atom": 0.6, "mean_states_per_eV_per_atom_in_ranges_from_the_fermi_level": {"−1.5 to 0 eV": 1.05, "−0.3 to 0 eV": 1.38, "0 to 0.3 eV": 0.34, "0 to 1.5 eV": 1.0}, "shares_at_the_fermi_level_percent": {"Ti 3d": 89, "Ga 4p": 5, "Ga 4s": 1, "the rest": 6}, "states_at_the_fermi_level_per_eV_per_atom_of_its_element": {"Ti 3d": 0.71, "Ga 4s": 0.017, "Ga 4p": 0.11}}, "ground_state": {"method": "r²SCAN", "program": "our DFT code", "energy_above_hull_meV_per_atom": 0, "magnetic_order": "none"}, "notes_on_the_results": {"notes": ["Within 1.5 eV of the Fermi level the density of states, per eV and atom and averaged over about 0.1 eV, is highest (1.99) at +0.85 eV. It stays above half of that from +0.38 to +1.08 eV. Within 1.5 eV of the Fermi level it is lowest (0.32) at +0.15 eV."]}, "run_times": {"this_property": ["Our DFT code, r²SCAN single point with density of states (8 atoms, 392 k-points, 14×14×14 k-mesh for the density of states): 34 s on 4 vCPUs (Intel Xeon)."]}}